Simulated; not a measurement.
{"material": "amorphous SiO₂/largely crystalline HfO₂ with an oxide layer of 75% Nb and 25% Dy", "family": "dipole layers between amorphous silica and largely crystalline hafnia", "design": {"dopant": "Dy", "codopant": "Nb", "share": 75}, "added_cations_1e14_per_cm2": {"Dy": 1.81, "Nb": 5.44}, "method": "Learned potentials made this structure. NEP89 quenched the two films, and PET-MAD relaxed them, and then, with every mass set to 25 u, melted the middle of the stack at 5000 K, held it at 3200 K for 4.5 ps, cooled it to 1400 K in 9 ps and then to 100 K, and relaxed it. r²SCAN in our DFT code at 500 eV (PAW, Γ point, dipole correction) then relaxed it for up to 12 steps, towards 0.12 eV/Å. Atoms tagged 0 stayed where the potentials put them, and those tagged 2 moved as one body. The undoped stacks' and crystalline oxides' values were calculated beforehand in our DFT code, with the same PAW files. A threshold shift is the vacuum step of a blank, which is the same stack with a layer of HfO₂, less this stack's. The learned potential is poor for open 4f shells, so it melted Y in place of Dy, and only the DFT relaxation tells the two apart. There Dy is trivalent, with its 4f electrons held in the core, so their levels are left out of the gap.", "check_against_measurements": "This method missed its check: for six elements, differences between mean shifts were 0.32 V off, where 0.25 was allowed and predicting no change gives 0.44. That supports a large change's direction, and not its size. The other quantities are unchecked. Measured with Dy alone, in other stacks: about −0.25 V from a 1 nm cap, of which an unknown share reached the interface (Van Elshocht et al., Journal of Vacuum Science and Technology B 27, 209, 2009). No measured shift was compared for Nb.", "limits": "There is no silicon channel, gate metal or fixed charge, and the layer was put at the interface by hand. The potentials have no explicit long-range electrostatics. PET-MAD's energies favour large dipoles more than r²SCAN's do, so it probably exaggerates differences between layers. The slab's free faces can set its gap. The melt's height is fixed by an assumed volume for each oxide, which the added thickness mostly repeats.", "note": "This is one small glass. Its step scatters from glass to glass by 0.6 to 1.2 V, depending on the layer, so only the mean of many is a prediction. A state's shares are as our DFT code divides it among the atoms, and another division would give other shares.", "caution": "Some of these results are doubtful; see the notes after them.", "zero_of_the_shifts": "The blank only adds HfO₂ to HfO₂, which should shift nothing, yet its vacuum step lies 0.26 ± 0.05 V from that of the stack with no layer, for an unknown cause. So the zero of these shifts is unsure by about that much, and those from the blank were mostly more negative than the measured ones. This layer's mean shift is negative from the blank and positive from the stack with no layer, so the calculation doesn't show which way it moves a threshold.", "threshold_shift_of_all_cells_V": {"mean": -0.151, "standard_error": 0.07, "cells": 128, "mean_from_the_stack_with_no_layer": 0.113}, "r2SCAN": {"vacuum_step_hafnia_less_silica_eV": -0.269, "slab_gap_eV": 2.761, "highest_filled_state_shares": {"O": 0.95, "Si": 0.0, "Hf": 0.05, "Nb": 0.0, "Dy": 0.0}, "lowest_empty_state_shares": {"O": 0.3, "Si": 0.0, "Hf": 0.01, "Nb": 0.67, "Dy": 0.01}, "threshold_shift_V": -0.738, "largest_force_left_eV_per_angstrom": 1.777, "dopants": {"Dy": {"effective_coordination_number": 4.09, "oxygen_bond_angstrom": 2.245, "share_of_its_oxygens_on_Si": 0.7, "share_of_its_oxygens_on_Hf": 0.0}, "Nb": {"effective_coordination_number": 4.32, "oxygen_bond_angstrom": 1.911, "share_of_its_oxygens_on_Si": 0.24, "share_of_its_oxygens_on_Hf": 0.29}}, "Si_O_Si_bridges": 43, "oxygens_on_one_Si": 10, "O_O_bonds": 0}, "structure_from_the_learned_potentials": {"cell_angstrom": [10.5, 10.5, 30.0], "elements": "O Si O Si O O O O O O Si O Si O O O O Si O Si O O O Si O O Si O O O O Si Si Si O O Si O Si O O O O O O O Si Si Si O Si O Si Si O Si O O O O Si O Si Si O O O O O O Si O O Hf O O Hf Hf Hf Hf O Hf O O Hf O Hf Hf Hf Hf O Hf O O O Hf O O Hf Hf O O O O O O O O O O O Hf Hf O O O O O Hf O Hf Hf O Hf Hf O O O Hf O O O O O O O Hf O O O O O O O O O O O Nb O O Nb O Nb O Nb Dy O O O O O O O Dy Nb O O O Nb", "tags": "01110011101001001010010001100110000011100011000111010000011110111111101121121222211212222111122112211222212212121121222121121112222112111112121111111111111111111111111111", "positions_angstrom": [[3.092, 1.121, 7.746], [0.44, 8.655, 11.669], [5.452, 5.93, 9.732], [5.884, 9.104, 10.952], [2.183, 6.984, 5.954], [3.866, 6.94, 7.995], [1.721, 2.25, 9.728], [10.419, 8.156, 10.195], [3.002, 0.97, 11.643], [9.058, 6.115, 8.664], [2.899, 9.953, 10.909], [5.565, 9.463, 7.587], [1.804, 0.98, 8.711], [10.256, 5.732, 10.807], [3.583, 2.873, 5.932], [0.832, 9.074, 6.593], [9.029, 1.355, 10.261], [8.568, 6.41, 7.153], [2.015, 10.153, 9.581], [7.041, 9.083, 8.149], [3.903, 4.361, 8.229], [10.477, 7.77, 12.872], [1.005, 6.893, 8.266], [4.42, 4.039, 6.714], [9.868, 6.897, 6.264], [5.664, 7.708, 11.736], [7.254, 0.245, 13.208], [9.535, 0.22, 5.585], [8.294, 2.97, 8.214], [10.368, 10.165, 11.761], [4.415, 9.608, 10.517], [8.001, 0.454, 6.118], [0.483, 0.132, 6.32], [3.167, 1.306, 6.14], [6.786, 10.088, 5.38], [8.024, 4.979, 6.531], [3.108, 5.16, 11.839], [7.494, 5.94, 11.443], [6.281, 6.375, 16.384], [7.524, 7.674, 7.395], [7.779, 2.079, 5.939], [0.487, 0.898, 7.766], [6.924, 8.897, 9.738], [9.164, 4.979, 13.196], [7.997, 10.326, 7.647], [5.934, 3.531, 6.921], [3.774, 6.914, 6.351], [8.077, 2.616, 9.798], [1.949, 2.229, 11.327], [2.1, 8.851, 11.745], [7.532, 3.424, 6.863], [4.794, 5.177, 12.052], [3.947, 5.738, 9.102], [5.308, 9.598, 5.99], [4.627, 8.132, 5.639], [0.841, 7.464, 6.742], [4.285, 0.281, 5.573], [6.516, 2.401, 10.198], [6.868, 7.843, 16.922], [6.927, 6.134, 14.858], [9.717, 1.108, 11.71], [4.343, 5.45, 5.886], [10.362, 6.708, 9.472], [5.909, 6.172, 11.267], [8.693, 3.749, 10.774], [2.152, 5.831, 12.846], [2.958, 3.458, 11.774], [2.884, 5.7, 10.305], [8.547, 1.16, 12.856], [1.712, 0.873, 5.508], [8.924, 5.126, 11.544], [6.834, 3.663, 12.846], [3.69, 2.986, 22.614], [6.587, 8.226, 19.288], [2.604, 9.87, 18.991], [8.89, 8.232, 24.568], [1.248, 8.273, 19.34], [10.187, 2.981, 24.196], [2.276, 8.234, 23.095], [4.939, 2.982, 24.198], [6.411, 9.982, 22.806], [6.448, 1.108, 19.098], [2.429, 2.955, 19.575], [8.939, 6.481, 22.61], [9.186, 10.014, 20.456], [8.89, 1.234, 24.568], [10.187, 6.481, 24.196], [10.188, 9.98, 24.197], [7.524, 1.232, 23.092], [1.337, 4.741, 19.38], [2.536, 8.151, 20.918], [4.109, 2.955, 20.561], [4.668, 6.549, 16.193], [8.939, 9.98, 22.611], [3.641, 8.234, 24.572], [6.532, 4.813, 19.208], [9.073, 10.111, 16.455], [3.641, 4.738, 24.572], [2.275, 4.735, 23.096], [3.977, 6.52, 20.462], [5.38, 6.531, 18.938], [0.831, 4.732, 24.618], [3.641, 1.235, 24.571], [8.891, 4.733, 24.569], [1.162, 6.484, 22.807], [10.32, 8.266, 20.787], [8.941, 2.982, 22.61], [6.084, 8.231, 24.616], [7.757, 1.324, 20.818], [6.412, 2.981, 22.807], [10.283, 4.626, 20.695], [4.938, 9.981, 24.197], [1.421, 1.104, 19.297], [7.804, 8.286, 20.962], [6.083, 1.231, 24.619], [7.767, 4.606, 20.892], [1.162, 2.982, 22.809], [1.162, 9.984, 22.808], [7.525, 4.732, 23.093], [5.471, 3.004, 19.004], [2.274, 1.233, 23.097], [9.253, 6.482, 20.516], [2.188, 4.34, 17.531], [7.524, 8.232, 23.093], [3.966, 9.92, 20.478], [2.498, 5.04, 20.966], [5.043, 4.782, 20.72], [3.69, 9.983, 22.613], [4.938, 6.481, 24.196], [6.411, 6.481, 22.806], [3.69, 6.484, 22.612], [2.551, 0.987, 21.0], [5.349, 9.898, 18.899], [0.833, 8.232, 24.62], [3.534, 2.01, 15.198], [10.319, 1.297, 20.639], [9.138, 2.949, 20.432], [7.887, 6.525, 19.122], [2.468, 4.745, 15.25], [0.833, 1.231, 24.62], [5.115, 8.215, 20.779], [6.083, 4.73, 24.618], [2.717, 6.544, 18.681], [8.135, 3.021, 15.448], [8.025, 3.039, 18.612], [0.273, 2.706, 15.778], [7.477, 9.488, 14.136], [0.233, 6.498, 19.043], [8.286, 8.742, 15.764], [7.823, 9.972, 18.984], [5.646, 3.772, 15.13], [2.906, 6.026, 16.636], [9.633, 4.998, 16.749], [9.312, 3.336, 17.059], [6.045, 1.244, 13.779], [5.393, 2.027, 15.451], [5.302, 2.552, 11.854], [6.712, 5.061, 17.177], [0.038, 2.994, 18.627], [5.088, 1.16, 20.657], [9.512, 7.491, 15.417], [0.496, 2.132, 12.035], [6.49, 10.318, 11.836], [0.128, 9.943, 18.953], [0.538, 6.323, 14.274], [7.535, 4.396, 14.33], [6.076, 1.329, 16.971], [2.151, 1.602, 17.419], [1.758, 7.227, 16.017], [2.052, 2.913, 16.18]]}, "structure_after_r2SCAN": {"cell_angstrom": [10.5, 10.5, 30.0], "elements": "O Si O Si O O O O O O Si O Si O O O O Si O Si O O O Si O O Si O O O O Si Si Si O O Si O Si O O O O O O O Si Si Si O Si O Si Si O Si O O O O Si O Si Si O O O O O O Si O O Hf O O Hf Hf Hf Hf O Hf O O Hf O Hf Hf Hf Hf O Hf O O O Hf O O Hf Hf O O O O O O O O O O O Hf Hf O O O O O Hf O Hf Hf O Hf Hf O O O Hf O O O O O O O Hf O O O O O O O O O O O Nb O O Nb O Nb O Nb Dy O O O O O O O Dy Nb O O O Nb", "tags": "01110011101001001010010001100110000011100011000111010000011110111111101121121222211212222111122112211222212212121121222121121112222112111112121111111111111111111111111111", "positions_angstrom": [[3.092, 1.121, 7.746], [0.513, 8.7, 11.665], [5.471, 5.865, 9.703], [5.949, 9.056, 11.02], [2.183, 6.984, 5.954], [3.866, 6.94, 7.995], [1.714, 2.26, 9.708], [10.487, 8.188, 10.19], [2.976, 1.008, 11.64], [9.058, 6.115, 8.664], [2.971, 10.01, 10.927], [5.565, 9.463, 7.587], [1.804, 0.98, 8.711], [10.31, 5.769, 10.788], [3.583, 2.873, 5.932], [0.832, 9.074, 6.593], [9.06, 1.379, 10.258], [8.568, 6.41, 7.153], [2.125, 10.15, 9.552], [7.041, 9.083, 8.149], [3.903, 4.361, 8.229], [10.489, 7.824, 12.861], [1.005, 6.893, 8.266], [4.42, 4.039, 6.714], [9.868, 6.897, 6.264], [5.57, 7.653, 11.691], [7.508, 0.086, 13.26], [9.535, 0.22, 5.585], [8.294, 2.97, 8.214], [10.484, 10.226, 11.696], [4.543, 9.76, 10.676], [8.001, 0.454, 6.118], [0.483, 0.132, 6.32], [3.167, 1.306, 6.14], [6.786, 10.088, 5.38], [8.024, 4.979, 6.531], [3.128, 5.194, 11.869], [7.505, 5.984, 11.369], [6.524, 6.308, 16.089], [7.524, 7.674, 7.395], [7.779, 2.079, 5.939], [0.487, 0.898, 7.766], [6.9, 8.922, 9.727], [9.234, 5.027, 13.104], [7.997, 10.326, 7.647], [5.934, 3.531, 6.921], [3.774, 6.914, 6.351], [8.104, 2.636, 9.809], [1.962, 2.268, 11.312], [2.175, 8.888, 11.736], [7.532, 3.424, 6.863], [4.84, 5.126, 12.057], [3.947, 5.738, 9.102], [5.308, 9.598, 5.99], [4.627, 8.132, 5.639], [0.841, 7.464, 6.742], [4.285, 0.281, 5.573], [6.572, 2.444, 10.291], [7.123, 7.709, 16.662], [7.067, 6.134, 14.546], [9.794, 1.151, 11.686], [4.343, 5.45, 5.886], [10.364, 6.739, 9.469], [5.908, 6.141, 11.253], [8.763, 3.801, 10.698], [2.138, 5.837, 12.851], [2.958, 3.503, 11.752], [2.922, 5.751, 10.33], [8.662, 1.128, 12.843], [1.712, 0.873, 5.508], [8.938, 5.177, 11.487], [6.959, 3.7, 12.934], [4.073, 2.463, 22.145], [6.926, 7.733, 18.909], [3.023, 9.315, 18.492], [9.274, 7.709, 24.1], [1.66, 7.702, 18.8], [10.571, 2.458, 23.728], [2.659, 7.711, 22.627], [5.323, 2.459, 23.73], [6.794, 9.459, 22.338], [6.79, 0.697, 18.724], [2.703, 2.37, 19.157], [9.323, 5.958, 22.142], [9.588, 9.497, 19.948], [9.274, 0.711, 24.1], [10.57, 5.958, 23.728], [10.572, 9.458, 23.729], [7.908, 0.708, 22.624], [1.714, 4.21, 18.917], [2.908, 7.649, 20.456], [4.429, 2.544, 20.091], [4.893, 6.409, 15.914], [9.323, 9.457, 22.143], [4.025, 7.711, 24.103], [6.921, 4.347, 18.695], [9.552, 10.858, 16.372], [4.024, 4.215, 24.104], [2.658, 4.212, 22.628], [4.352, 6.018, 20.021], [5.735, 6.075, 18.462], [1.215, 4.209, 24.15], [4.024, 0.712, 24.102], [9.274, 4.21, 24.101], [1.546, 5.96, 22.339], [10.711, 7.748, 20.293], [9.324, 2.459, 22.142], [6.467, 7.708, 24.148], [8.156, 0.772, 20.32], [6.796, 2.458, 22.339], [10.683, 4.113, 20.319], [5.322, 9.458, 23.729], [1.803, 0.505, 18.774], [8.218, 7.847, 20.497], [6.466, 0.708, 24.151], [8.132, 4.115, 20.433], [1.545, 2.459, 22.341], [1.545, 9.461, 22.34], [7.909, 4.208, 22.624], [5.746, 2.54, 18.492], [2.658, 0.71, 22.628], [9.655, 5.968, 20.06], [2.829, 3.86, 17.166], [7.908, 7.709, 22.625], [4.302, 9.417, 20.049], [2.957, 4.426, 20.499], [5.474, 4.304, 20.246], [4.073, 9.46, 22.144], [5.322, 5.958, 23.728], [6.794, 5.958, 22.338], [4.074, 5.962, 22.144], [2.869, 0.39, 20.539], [5.755, 9.461, 18.601], [1.216, 7.709, 24.152], [3.902, 1.71, 14.925], [10.655, 0.823, 19.998], [9.513, 2.531, 19.935], [8.259, 6.039, 18.692], [2.7, 4.424, 14.934], [1.216, 0.708, 24.152], [5.475, 7.707, 20.397], [6.466, 4.208, 24.15], [3.094, 6.044, 18.34], [8.05, 2.546, 15.283], [8.333, 2.667, 18.183], [0.618, 2.472, 15.173], [7.83, 9.572, 14.417], [0.587, 5.942, 18.571], [8.72, 9.268, 16.142], [8.263, 9.445, 18.342], [5.727, 3.611, 15.089], [3.203, 5.632, 16.274], [9.454, 4.521, 15.827], [9.553, 2.767, 16.406], [6.249, 1.096, 13.639], [5.763, 1.823, 15.349], [5.359, 2.646, 11.948], [7.052, 4.884, 16.635], [0.332, 2.807, 18.055], [5.397, 0.752, 20.256], [9.869, 8.0, 15.664], [0.51, 2.232, 12.015], [6.781, 9.94, 12.013], [0.504, 9.369, 18.449], [0.463, 6.353, 14.267], [7.768, 4.369, 14.399], [6.444, 0.723, 16.664], [2.254, 1.1, 16.92], [1.879, 6.824, 16.064], [2.398, 2.534, 15.809]]}, "notes_on_the_results": {"known_limit": "Where our DFT code holds a lanthanide's 4f shell in the core, it uses pslibrary's PAW files with an added f projector. That projector was set by agreement with VASP, so a repeat in VASP isn't wholly independent. "}, "run_times": ["melt and quench of 2 cells with the learned potential PET-MAD, 64 runs (170 atoms): 2,602 to 6,623 s each on 4 vCPUs (AMD EPYC, Intel Xeon).", "r²SCAN relaxation in our DFT code, 128 runs (170 atoms): 112 to 731 s each on 16 vCPUs (AMD EPYC, Intel Xeon).", "HSE06 single point in our DFT code, 4 runs (170 atoms): 587 to 910 s each on 16 vCPUs (AMD EPYC, Intel Xeon)."]}